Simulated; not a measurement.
{"formula": "TiAs2O7", "space_group": "P2_1/c", "property": "large polarons", "method": {"name": "r²SCAN, by Fröhlich's model and Feynman's solution of it, from the band masses, the Born charges and the vibrations at Γ", "program": "dft", "known_error": "In our tests on six simple semiconductors and halides, the electrons' coupling lay within 20% of the value that follows from measurements in five (listed by Devreese, arXiv:cond-mat/0004497) and was half of it in CuCl (whose measured phonon we took from memory), and holes, edges of d or f bands and compounds of Pb, Bi or Po weren't tested."}, "notes": ["Spin–orbit coupling is left out. Where an edge is made of the levels of As, other than s levels, it can change that carrier's mass severalfold, and the other values change with the mass.", "Masses are in electron masses, at the polar phonons' energy from each band edge, and α is the Fröhlich coupling. The model leaves out short-range forces, which can trap a carrier whatever its α.", "Here k is in the reciprocal vectors of the cell that is given.", "The remaining notes are on the crystal's structure and ground state.", "In a wide-gap oxide of Ti, V, Nb, Ta, Mo or W, the gap in r²SCAN is typically 0 to 15% below the measured edge of absorption, by our tests."], "structure": {"cell": {"a": 5.129, "b": 12.952, "c": 9.63, "beta": 120.93}, "sites": [["Ti", "4e", 0.1394, 0.1535, 0.3454], ["As", "4e", 0.2678, 0.6893, 0.5608], ["As", "4e", 0.3779, 0.0157, 0.6901], ["O", "4e", 0.031, 0.1802, 0.1261], ["O", "4e", 0.1399, 0.5344, 0.2414], ["O", "4e", 0.1832, 0.7417, 0.1787], ["O", "4e", 0.2232, 0.1151, 0.5627], ["O", "4e", 0.3153, 0.5622, 0.6305], ["O", "4e", 0.4087, 0.2252, 0.9265], ["O", "4e", 0.4819, 0.0727, 0.3796]], "relaxed_in": "r²SCAN", "starting_structure": "a measured one from the Crystallography Open Database"}, "values": {"electron_frohlich_coupling": 5.07, "electron_polaron_binding_meV": 434, "electron_polaron_mass_m_e": null, "hole_frohlich_coupling": null, "hole_polaron_binding_meV": null, "hole_polaron_mass_m_e": null, "mean_longitudinal_polar_phonon_meV": 79}, "ground_state": {"method": "r²SCAN", "program": "dft", "energy_above_hull_meV_per_atom": 0, "magnetic_order": "none"}, "notes_on_the_results": {"notes": ["ε∞ is 3.71 and ε₀ is 13.3, and 1/ε∞ − 1/ε₀, as a mean over directions, is 0.194. The longitudinal polar modes that screen most lie between 44 and 122 meV.", "Electrons, at the zone-boundary point k = (0.5, 0.5, 0): the conductivity mass is 3.7, and α uses ⟨√m⟩² = 3.8, over 2 bands. Summed over the polar modes, α is 5.07, and with a mean phonon of 79 meV the length √(ħ/2mω) is 3.6 Å. The polaron is bound by 434 meV, and its mass is 22. With the band's anisotropy, the coupling adds to the polaron's mass, to first order, as α = 6.93 would in a round band. The bands' mixing, which is left out, would make the polaron heavier. By direction and band, the masses run from about 1.5 to 23 or more, so one mass stands for them only roughly. The polaron's mass counts as no value, since at so strong a coupling it rises steeply with any error in α, and the carrier may trap itself. Many carriers would lie further from the edge than the band was followed, so the conductivity mass and the polaron's mass are rough.", "Holes, at a point near k = (0.44, 0, −0.39): by our interpolation, one of their bands is flat, or curves the other way, in some direction, so no mass is given, and the model isn't applied.", "Each band within 0.12 eV of an edge is calculated out to 0.4 Å⁻¹ from it, and interpolated smoothly between the calculated directions. The conductivity mass is from the carriers' mean squared speed in those bands, by Boltzmann's weights. Their kT is set to two fifths of the phonons' energy, so that a parabolic band's current would be carried at that energy.", "For the coupling and the range of masses, a band is taken as a parabola in each direction, which understates α and the polaron's mass where it flattens further out. Where it doesn't reach the phonons' energy, the parabola is fitted where it comes nearest to that, and is rough. In the coupling, a split-off band counts by its Boltzmann factor at 300 K, or is left out if it's over 0.04 eV away and flat in some direction. A polaron's mass is the conductivity mass times the factor that Feynman's whole solution gives for the ellipsoid that best fits its band."]}, "run_times": {"this_property": ["r²SCAN DFPT Γ-point phonons, permittivity and Born charges with their ground state (40 atoms, 24 k-points, further k-points of its own for the field's response): 8 s on one H100 GPU.", "r²SCAN single point with band energies, 7 runs (40 atoms, 24 k-points): from 9 s (bands at 5 k-points) to 94 s (bands at 105 k-points) on 16 vCPUs, summing to 3.7 min.", "Together these used 59 vCPU-minutes and 8 s of an H100."]}}